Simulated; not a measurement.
{"material": "amorphous SiO₂/largely crystalline HfO₂ with an oxide layer of 50% Ce and 50% Y", "family": "dipole layers between amorphous silica and largely crystalline hafnia", "design": {"dopant": "Y", "codopant": "Ce", "share": 50}, "added_cations_1e14_per_cm2": {"Ce": 3.63, "Y": 3.63}, "method": "Learned potentials made this structure. NEP89 quenched the two films, and PET-MAD relaxed them, and then, with every mass set to 25 u, melted the middle of the stack at 5000 K, held it at 3200 K for 4.5 ps, cooled it to 1400 K in 9 ps and then to 100 K, and relaxed it. r²SCAN at 500 eV (PAW, Γ point, dipole correction) then relaxed it for up to 12 steps, towards 0.12 eV/Å. Atoms tagged 0 stayed where the potentials put them, and those tagged 2 moved as one body. The undoped stacks' and crystalline oxides' values were calculated beforehand in the DFT code, with the same PAW files. A threshold shift is the vacuum step of a blank, which is the same stack with a layer of HfO₂, less this stack's.", "check_against_measurements": "This method missed its check: for six elements, differences between mean shifts were 0.32 V off, where 0.25 was allowed and predicting no change gives 0.44. That supports a large change's direction, and not its size. The other quantities are unchecked. No measured shift was compared for Ce. Measured with Y alone, in other stacks: −0.14 V for 0.1 nm of its oxide, and −0.22 V for 0.7 nm (Zheng et al., IEEE Transactions on Electron Devices, 2022).", "limits": "There is no silicon channel, gate metal or fixed charge, and the layer was put at the interface by hand. The potentials have no explicit long-range electrostatics. PET-MAD's energies favour large dipoles more than r²SCAN's do, so it probably exaggerates differences between layers. The slab's free faces can set its gap. The melt's height is fixed by an assumed volume for each oxide, which the added thickness mostly repeats.", "note": "This is one small glass. Its step scatters from glass to glass by 0.6 to 1.2 V, depending on the layer, so only the mean of many is a prediction. A state's shares are as the DFT code divides it among the atoms, and another division would give other shares.", "zero_of_the_shifts": "The blank only adds HfO₂ to HfO₂, which should shift nothing, yet its vacuum step lies 0.26 ± 0.05 V from that of the stack with no layer, for an unknown cause. So the zero of these shifts is unsure by about that much, and those from the blank were mostly more negative than the measured ones.", "threshold_shift_of_all_cells_V": {"mean": -0.413, "standard_error": 0.062, "cells": 125, "mean_from_the_stack_with_no_layer": -0.145}, "r2SCAN": {"vacuum_step_hafnia_less_silica_eV": -0.853, "slab_gap_eV": 1.576, "highest_filled_state_shares": {"O": 0.88, "Si": 0.0, "Hf": 0.02, "Ce": 0.09, "Y": 0.01}, "lowest_empty_state_shares": {"O": 0.04, "Si": 0.0, "Hf": 0.0, "Ce": 0.96, "Y": 0.0}, "threshold_shift_V": -0.542, "largest_force_left_eV_per_angstrom": 0.7, "dopants": {"Ce": {"effective_coordination_number": 4.4, "oxygen_bond_angstrom": 2.177, "share_of_its_oxygens_on_Si": 0.28, "share_of_its_oxygens_on_Hf": 0.56}, "Y": {"effective_coordination_number": 6.23, "oxygen_bond_angstrom": 2.331, "share_of_its_oxygens_on_Si": 0.3, "share_of_its_oxygens_on_Hf": 0.7}}, "Si_O_Si_bridges": 42, "oxygens_on_one_Si": 12, "O_O_bonds": 0}, "structure_from_the_learned_potentials": {"cell_angstrom": [10.5, 10.5, 29.0], "elements": "O O Si O Si O O O O O Si Si O O O O O O O Si O O Si O O O O O Si O O O O Si O Si O Si O O Si O O O Si O O O Si O Si Si Si Si Si O O O O O O O O O Si Si Si Si O Si O Si O O O Hf O O O O O O O Hf Hf O O O O O Hf Hf O O O O O O Hf Hf O O Hf O Hf O O Hf Hf O Hf Hf O O Hf O Hf O O Hf O O O O O O Hf O Hf O O Hf O O O Hf O Hf Hf O O Hf Hf O Ce Y O Y Y O Ce Ce O O O O O Ce O O O Y O O O O", "tags": "1110110010000111110001001100101010111010100110110100000000110000011111112122121211122221112122111121111112211221122212222121222211221112112221121111111111111111111111", "positions_angstrom": [[0.591, 3.301, 11.541], [10.175, 4.796, 9.331], [2.185, 0.518, 9.408], [2.556, 7.418, 8.582], [10.415, 1.87, 11.224], [0.442, 9.988, 15.015], [2.048, 0.667, 7.755], [3.734, 3.728, 5.821], [1.754, 9.464, 9.794], [0.396, 8.59, 7.537], [4.088, 7.032, 8.231], [5.14, 9.681, 6.702], [4.251, 5.845, 7.144], [6.319, 9.518, 14.748], [5.261, 0.071, 12.337], [0.408, 8.091, 13.142], [0.096, 7.439, 9.759], [0.729, 5.792, 11.557], [7.866, 5.01, 7.432], [4.957, 4.532, 6.506], [5.914, 10.472, 7.904], [8.173, 0.012, 9.25], [1.022, 4.642, 8.395], [4.654, 8.32, 7.441], [6.283, 1.507, 10.318], [6.336, 8.792, 10.002], [7.579, 8.41, 7.733], [7.849, 2.363, 8.171], [10.29, 8.585, 14.568], [9.134, 9.117, 5.66], [10.2, 1.085, 12.598], [1.551, 3.405, 7.483], [7.057, 4.374, 9.817], [1.189, 8.236, 8.885], [6.254, 2.868, 17.59], [10.098, 6.044, 10.388], [5.146, 1.249, 14.807], [7.139, 3.821, 8.251], [2.629, 4.509, 12.532], [9.204, 5.132, 5.289], [1.688, 4.447, 11.258], [6.347, 9.361, 5.627], [3.873, 10.435, 6.029], [2.125, 4.622, 9.664], [7.202, 8.165, 15.102], [7.524, 7.031, 5.546], [6.274, 6.525, 11.519], [0.963, 1.322, 10.084], [2.306, 0.413, 6.171], [3.642, 0.772, 10.14], [7.704, 5.474, 5.884], [7.001, 9.549, 8.727], [0.225, 5.644, 5.677], [2.143, 3.384, 5.941], [7.676, 8.526, 6.107], [5.615, 3.677, 7.722], [6.231, 4.824, 5.477], [2.024, 1.841, 5.438], [4.934, 6.613, 9.484], [8.943, 2.11, 10.566], [0.423, 7.21, 5.221], [0.58, 5.734, 7.27], [1.295, 9.807, 5.505], [1.266, 4.502, 5.112], [0.193, 8.676, 5.945], [5.448, 7.602, 10.664], [7.254, 5.269, 11.172], [7.775, 1.539, 9.629], [8.668, 6.074, 11.045], [5.13, 10.347, 13.955], [4.416, 2.492, 12.062], [4.901, 1.263, 11.2], [9.251, 7.0, 22.053], [1.265, 2.953, 18.85], [7.501, 9.753, 23.827], [5.754, 8.464, 23.447], [4.062, 0.618, 20.272], [2.256, 4.48, 21.864], [7.62, 2.896, 14.997], [4.005, 2.07, 23.886], [0.422, 1.902, 16.661], [8.838, 5.63, 14.869], [9.21, 7.073, 18.749], [9.257, 3.221, 23.451], [0.503, 0.636, 22.353], [5.759, 4.472, 21.867], [0.507, 2.07, 23.88], [5.191, 4.469, 15.262], [0.594, 0.599, 20.281], [1.894, 0.228, 17.969], [9.252, 8.465, 23.446], [9.522, 8.818, 19.746], [3.998, 9.754, 23.821], [7.502, 7.312, 23.874], [3.654, 5.862, 20.223], [7.141, 8.455, 19.578], [7.913, 5.236, 17.605], [10.487, 5.019, 17.484], [7.503, 5.881, 22.347], [6.664, 1.359, 16.278], [7.131, 0.869, 20.237], [3.265, 2.699, 16.511], [5.779, 9.998, 19.55], [8.953, 2.92, 19.175], [2.366, 10.07, 19.771], [4.0, 7.314, 23.873], [4.003, 4.51, 23.819], [2.549, 4.095, 19.859], [10.31, 1.482, 18.605], [0.499, 9.756, 23.818], [4.001, 5.883, 22.347], [9.288, 6.406, 16.634], [7.489, 5.436, 20.116], [7.507, 2.068, 23.888], [4.004, 0.636, 22.359], [0.505, 4.511, 23.815], [4.605, 4.008, 17.34], [5.757, 9.723, 21.869], [2.254, 7.003, 22.049], [5.757, 3.218, 23.454], [2.256, 1.75, 22.065], [4.396, 3.393, 19.337], [5.753, 6.997, 22.057], [1.034, 8.458, 19.594], [2.25, 9.726, 21.863], [9.255, 4.475, 21.864], [2.256, 3.222, 23.449], [5.756, 1.747, 22.072], [7.124, 4.718, 14.459], [0.272, 7.383, 15.598], [9.254, 1.751, 22.067], [7.505, 0.633, 22.36], [0.664, 5.419, 20.194], [6.326, 6.89, 14.578], [2.79, 7.065, 13.595], [2.252, 8.466, 23.443], [8.47, 0.702, 15.97], [6.899, 6.705, 18.539], [0.502, 5.885, 22.342], [7.508, 4.509, 23.822], [9.247, 9.726, 21.867], [9.421, 4.883, 19.354], [1.41, 3.764, 16.654], [0.503, 7.315, 23.869], [2.86, 7.09, 18.605], [6.534, 2.975, 19.889], [3.101, 7.844, 16.742], [4.12, 6.651, 15.269], [0.95, 5.745, 13.938], [7.204, 4.398, 12.521], [9.786, 1.772, 14.696], [2.458, 8.726, 12.519], [5.897, 0.123, 17.684], [4.158, 8.19, 11.408], [9.36, 10.198, 18.478], [2.511, 5.016, 15.33], [2.714, 4.898, 17.952], [2.386, 0.399, 15.945], [7.546, 7.768, 16.675], [3.988, 8.766, 19.368], [5.157, 6.048, 17.71], [3.643, 3.145, 13.995], [8.66, 8.512, 14.468], [3.728, 9.569, 14.244], [0.325, 3.73, 14.854], [2.159, 1.545, 14.333]]}, "structure_after_r2SCAN": {"cell_angstrom": [10.5, 10.5, 29.0], "elements": "O O Si O Si O O O O O Si Si O O O O O O O Si O O Si O O O O O Si O O O O Si O Si O Si O O Si O O O Si O O O Si O Si Si Si Si Si O O O O O O O O O Si Si Si Si O Si O Si O O O Hf O O O O O O O Hf Hf O O O O O Hf Hf O O O O O O Hf Hf O O Hf O Hf O O Hf Hf O Hf Hf O O Hf O Hf O O Hf O O O O O O Hf O Hf O O Hf O O O Hf O Hf Hf O O Hf Hf O Ce Y O Y Y O Ce Ce O O O O O Ce O O O Y O O O O", "tags": "1110110010000111110001001100101010111010100110110100000000110000011111112122121211122221112122111121111112211221122212222121222211221112112221121111111111111111111111", "positions_angstrom": [[0.773, 3.218, 11.517], [10.162, 4.746, 9.315], [2.179, 0.517, 9.371], [2.556, 7.418, 8.582], [10.468, 1.873, 11.114], [0.884, 10.254, 14.672], [2.048, 0.667, 7.755], [3.734, 3.728, 5.821], [1.762, 9.478, 9.778], [0.396, 8.59, 7.537], [4.088, 7.032, 8.231], [5.14, 9.681, 6.702], [4.251, 5.845, 7.144], [6.81, 9.901, 14.431], [5.196, 0.22, 12.24], [0.764, 8.358, 12.813], [0.129, 7.406, 9.74], [0.59, 5.703, 11.538], [7.866, 5.01, 7.432], [4.957, 4.532, 6.506], [5.914, 10.472, 7.904], [8.208, 0.006, 9.208], [1.022, 4.642, 8.395], [4.654, 8.32, 7.441], [6.324, 1.475, 10.225], [6.435, 8.772, 10.026], [7.579, 8.41, 7.733], [7.849, 2.363, 8.171], [10.658, 8.89, 14.23], [9.134, 9.117, 5.66], [10.284, 1.045, 12.457], [1.551, 3.405, 7.483], [7.044, 4.354, 9.829], [1.189, 8.236, 8.885], [6.603, 3.095, 17.261], [10.038, 6.038, 10.327], [5.514, 1.532, 14.574], [7.139, 3.821, 8.251], [2.744, 4.742, 12.348], [9.204, 5.132, 5.289], [1.695, 4.492, 11.198], [6.347, 9.361, 5.627], [3.873, 10.435, 6.029], [2.132, 4.703, 9.621], [7.615, 8.504, 14.817], [7.524, 7.031, 5.546], [6.189, 6.498, 11.547], [0.931, 1.334, 9.935], [2.306, 0.413, 6.171], [3.614, 0.812, 10.131], [7.704, 5.474, 5.884], [7.001, 9.549, 8.727], [0.225, 5.644, 5.677], [2.143, 3.384, 5.941], [7.676, 8.526, 6.107], [5.615, 3.677, 7.722], [6.231, 4.824, 5.477], [2.024, 1.841, 5.438], [4.998, 6.615, 9.436], [8.98, 2.159, 10.528], [0.423, 7.21, 5.221], [0.58, 5.734, 7.27], [1.295, 9.807, 5.505], [1.266, 4.502, 5.112], [0.193, 8.676, 5.945], [5.484, 7.6, 10.62], [7.253, 5.31, 11.151], [7.829, 1.53, 9.597], [8.56, 6.217, 10.815], [5.454, 10.588, 13.837], [4.571, 2.731, 11.775], [4.927, 1.393, 11.056], [9.645, 7.189, 21.672], [1.505, 3.234, 18.522], [7.896, 9.942, 23.445], [6.148, 8.653, 23.065], [4.423, 0.802, 19.89], [2.65, 4.669, 21.482], [8.074, 3.104, 14.797], [4.4, 2.259, 23.504], [0.864, 2.103, 16.306], [9.372, 5.917, 14.437], [9.505, 7.104, 18.377], [9.652, 3.41, 23.07], [0.897, 0.825, 21.971], [6.154, 4.661, 21.485], [0.901, 2.259, 23.498], [5.538, 4.723, 15.006], [1.014, 0.882, 19.92], [2.163, 0.426, 17.65], [9.646, 8.654, 23.064], [9.8, 8.9, 19.44], [4.393, 9.943, 23.439], [7.897, 7.502, 23.492], [4.066, 5.974, 19.887], [7.489, 8.573, 19.206], [7.981, 5.559, 16.664], [10.76, 5.235, 17.11], [7.897, 6.07, 21.965], [7.059, 1.579, 16.027], [7.501, 1.02, 19.853], [3.59, 2.918, 16.142], [6.126, 10.154, 19.2], [9.302, 3.075, 18.731], [2.719, 10.256, 19.42], [4.395, 7.504, 23.491], [4.397, 4.699, 23.437], [2.967, 4.198, 19.518], [10.672, 1.606, 18.204], [0.893, 9.944, 23.436], [4.396, 6.072, 21.965], [9.648, 6.698, 16.258], [7.869, 5.473, 19.551], [7.902, 2.257, 23.506], [4.398, 0.825, 21.977], [0.899, 4.7, 23.433], [4.946, 4.245, 16.981], [6.151, 9.912, 21.487], [2.648, 7.192, 21.667], [6.152, 3.407, 23.072], [2.65, 1.939, 21.683], [4.768, 3.53, 18.981], [6.147, 7.186, 21.675], [1.318, 8.642, 19.313], [2.645, 9.915, 21.481], [9.65, 4.664, 21.482], [2.65, 3.411, 23.068], [6.151, 1.936, 21.69], [7.57, 4.99, 14.476], [0.619, 7.729, 15.307], [9.648, 1.94, 21.686], [7.899, 0.822, 21.978], [1.077, 5.668, 19.841], [6.714, 7.225, 14.385], [3.092, 7.418, 13.436], [2.646, 8.656, 23.061], [8.918, 0.984, 15.909], [7.245, 6.844, 18.097], [0.897, 6.074, 21.96], [7.902, 4.698, 23.44], [9.642, 9.915, 21.485], [9.918, 4.997, 19.01], [1.753, 3.998, 16.353], [0.898, 7.504, 23.487], [3.11, 7.242, 18.397], [6.929, 3.162, 19.514], [3.288, 8.007, 16.541], [4.468, 6.984, 15.074], [1.272, 6.036, 13.714], [7.418, 4.534, 12.53], [10.102, 2.018, 14.444], [2.789, 9.155, 12.466], [6.191, 0.308, 17.336], [4.181, 8.326, 11.19], [9.734, 10.309, 18.225], [2.88, 5.293, 15.097], [3.069, 5.056, 17.661], [2.81, 0.648, 15.663], [8.022, 8.18, 16.38], [4.32, 8.952, 19.026], [5.442, 6.299, 17.369], [3.957, 3.438, 13.726], [9.042, 8.833, 14.105], [4.228, 9.653, 14.312], [0.758, 3.925, 14.549], [2.731, 1.571, 13.889]]}, "run_times": ["melt and quench of 2 cells with the learned potential PET-MAD, 64 runs (166 atoms): 2,122 to 6,489 s each on 4 vCPUs (AMD EPYC, Intel Xeon).", "r²SCAN relaxation, 128 runs (166 atoms): 437 to 18,633 s each on 16 vCPUs (AMD EPYC, Intel Xeon).", "HSE06 single point, 4 runs (166 atoms): 492 to 839 s each on 16 vCPUs (AMD EPYC)."]}